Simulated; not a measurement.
{"formula": "C12H9Cl5FeN3P3", "space_group": "P2_1/m", "property": "orbital make-up of the electronic states", "method": {"name": "r²SCAN+rVV10, with Löwdin's projections of the states", "program": "our DFT code", "known_error": "In our tests on 61 crystals, our DFT code and VASP agreed within 0.05 eV on a centre and 1 point on a share nine times in ten, but another choice of orbitals often changes a share by 10 to 60% of itself, and typically moves a centre by 0.1 eV, or by 0.3 for an early metal's d and 0.7 for a metal's p."}, "notes": ["Our DFT code projects the states on free atoms' orbitals, made orthogonal by Löwdin's method, and our own script averages over energy, so counts and shares are approximate.", "A shell's centre is the mean energy of the middle 80% of its filled states, over all its element's atoms, and its marks are the means around their 10% and 90% points. Its count includes its share of the bonds, so a formally empty shell has one too.", "What a shell has below the lowest energy that is counted, as in the 2s bands of N, O and F, is left out, so its count can be short.", "Energies are from the valence-band top, and states are counted down to −12 eV. A shell may have gaps between its marks, so its centre is a mean and needn't be a level. Weight in a distant band can pull a mark far out, and the centre too.", "The shares of the highest filled and the lowest empty state are means over any states that are degenerate with them. Those within 0.3 eV can differ, since a flatter band nearby can outweigh that state.", "The rest of the states lies in shells that aren't named, such as most elements' outer s, or in no orbital, as between the atoms. Most metals' empty p shells aren't projected on, so their neighbours' counts and shares take in part of that weight.", "The remaining notes are on the crystal's structure and ground state.", "In a crystal of molecules, the gap in r²SCAN+rVV10 was typically 35 to 45% narrower than by G₀W₀ in our tests."], "structure": {"cell": {"a": 8.073, "b": 8.975, "c": 13.247, "beta": 106.02}, "sites": [["Fe", "2e", 0.1476, 0.25, 0.4278], ["C", "2e", 0.3137, 0.25, 0.5762], ["C", "2e", 0.8125, 0.25, 0.6101], ["C", "2e", 0.855, 0.25, 0.5286], ["C", "2e", 0.9003, 0.25, 0.4343], ["C", "4f", 0.0112, 0.6706, 0.709], ["C", "4f", 0.0627, 0.6199, 0.6205], ["C", "4f", 0.3395, 0.1215, 0.5191], ["C", "4f", 0.3819, 0.1706, 0.4268], ["P", "2e", 0.8132, 0.25, 0.7388], ["P", "4f", 0.3764, 0.5967, 0.15], ["N", "2e", 0.5563, 0.25, 0.8833], ["N", "4f", 0.2638, 0.5987, 0.2305], ["H", "2e", 0.2746, 0.25, 0.648], ["H", "4f", 0.0295, 0.1, 0.2363], ["H", "4f", 0.0736, 0.5056, 0.5977], ["H", "4f", 0.3266, 0.0069, 0.5402], ["H", "4f", 0.4008, 0.0993, 0.3655], ["Cl", "2e", 0.0733, 0.25, 0.8138], ["Cl", "4f", 0.2491, 0.0149, 0.02], ["Cl", "4f", 0.4202, 0.5365, 0.792]], "relaxed_in": "r²SCAN+rVV10", "starting_structure": "a measured one from the Crystallography Open Database"}, "values": {"filled_shells": {"Fe 3d": {"electrons_per_atom": 6.7, "centre_eV": -0.57, "lower_mark_eV": -3.6, "upper_mark_eV": 0.0}, "C 2p": {"electrons_per_atom": 2.8, "centre_eV": -5.07, "lower_mark_eV": -9.3, "upper_mark_eV": -1.8}, "P 3p": {"electrons_per_atom": 1.5, "centre_eV": -7.67, "lower_mark_eV": -9.6, "upper_mark_eV": -5.1}, "N 2p": {"electrons_per_atom": 4.2, "centre_eV": -4.41, "lower_mark_eV": -9.4, "upper_mark_eV": -2.3}, "H 1s": {"electrons_per_atom": 0.7, "centre_eV": -6.86, "lower_mark_eV": -9.5, "upper_mark_eV": -4.6}, "Cl 3p": {"electrons_per_atom": 5.2, "centre_eV": -4.48, "lower_mark_eV": -7.5, "upper_mark_eV": -3.0}}, "shares_within_0.3_eV_of_the_valence_band_top_percent": {"Fe 3d": 80, "C 2p": 18, "the rest": 1}, "shares_within_0.3_eV_of_the_conduction_band_bottom_percent": {"C 2p": 43, "Fe 3d": 18, "P 3p": 12, "Cl 3p": 11, "N 2p": 2, "the rest": 13}, "shares_of_the_highest_filled_state_percent": {"Fe 3d": 83, "C 2p": 16, "the rest": 1}, "shares_of_the_lowest_empty_state_percent": {"C 2p": 38, "Fe 3d": 21, "Cl 3p": 12, "P 3p": 10, "N 2p": 2, "the rest": 16}}, "ground_state": {"method": "r²SCAN+rVV10", "program": "our DFT code", "energy_above_hull_meV_per_atom": 311, "magnetic_order": "none"}, "run_times": {"this_property": ["Our DFT code, r²SCAN+rVV10 single point with density of states (66 atoms, 36 k-points, 245-point k-mesh for the density of states): 1.9 min on 16 vCPUs (AMD EPYC)."]}}